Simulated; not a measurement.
{"step": "Ta(NH2)I4* + H* → Ta(NH2)I3* + HI*", "face": "ε-TaN(10-11)", "about": "Part of a network of reactions for the thermal atomic layer deposition of TaN on itself. The slab was cut from the crystal at rev-vdW-DF2's lattice (a = 5.210, c = 2.913 Å), and is 9.2 Å thick, with its lowest 58% of atoms held and N outermost. In rev-vdW-DF2 it had the lowest surface energy of 12 endings with the film's own formula, of 4 low-index faces that aren't polar, each in its smallest cell. In rev-vdW-DF2's tests of this slab with Cl, CO and an adatom, a finer k-mesh than the energies' moved an energy of adsorption by up to 0.02 eV (0.7%), a wider cell (where the site was the same) by 0.006 eV (0.3%), and more held layers by 0.03 eV (1.1%), where the percentages are of those energies' mean size. Vibrations are taken on a rigid slab, so by the reduced mass the stretch of a bond to one of its N, other than H's, can be a quarter or more too low. The film is taken to be this form of the crystal, though it may grow in another, or be amorphous.", "method": "Plane-wave PAW DFT in our DFT code. rev-vdW-DF2 made the structures and vibrations, from starts that learned potentials proposed, and r²SCAN+rVV10, optB88-vdW and RPBE are single points on those structures. optB88-vdW is close kin to rev-vdW-DF2, so their agreement shows little, and RPBE has no dispersion, so it binds large fragments too weakly. A star marks what is adsorbed. Each fragment is alone in its cell on a clean face, where a film that grows is crowded and rough. Energies are electronic, with no zero-point energy unless they say so. The slab is Ta48N48, with its lowest 56 atoms held, in a cell of 1.12 nm² by 27.5 Å, with a dipole correction. Its k-mesh is 2×2 shifted for structures and 3×3 shifted for energies, which are extrapolated from a Gaussian smearing of 0.2 eV. Each energy had a search for lower electronic states. rev-vdW-DF2's also tested for a magnet, and the other methods have spin only where it found one. Wavenumbers are with the slab held still, so by the reduced mass the stretch of a bond to one of its atoms is too low, by up to about half where that atom is much the lighter. Reactants and products are each at their lowest found, and apart, from runs that aren't among those timed here. Atoms count as bonded within 1.22 times the sum of their covalent radii plus 0.1 Å, and hollows of different stacking aren't told apart.", "search": "The learned potential PET-MAD began 36 scans and 80 guesses with the bonds half made, and refined the lowest. A second search began from a low pose of Ta(NH2)I4* that DFT had relaxed. DFT tried 1 of the lowest paths, and a lower one may exist. Moves between sites and conformers are taken to be faster than the step. One calculator jumped between all these structures, which is the likely cause of any warning on its trajectory's energy.", "known_errors": ["Against 15 barriers of small molecules on Ru, Rh, Ir and NiAl, derived from measurements (three are those of functionals that match molecular beams, one of them RPBE), the mean absolute error was 0.41 eV (46% of the mean size) in rev-vdW-DF2, 0.50 (55%) in r²SCAN+rVV10, 0.35 (39%) in optB88-vdW and 0.16 (18%) in RPBE. On average rev-vdW-DF2 put the 7 from the gas 0.56 eV (77%) too low, the 5 splittings on the surface 0.29 eV (31%) too low and the 3 recombinations 0.28 eV (22%) too high. In rev-vdW-DF2, 29 differences between them of over 0.2 eV (0.87 on average) were 58% off, and 86% had the right sign. So rev-vdW-DF2 missed our pass mark (0.2 eV and 25%, with differences under 50% off and 85% right in sign). RPBE met it. Trends between faces are barely tested. No measured case had a halogen, a precursor or a large ligand, or was on Mo or a silicide.", "In all 26 whole reactions that were checked against tabulated enthalpies (of metal halides, carbonyls and RuO₄), all four methods put the way from the gaseous precursor to the film too far uphill, by a mean 1.6 to 1.9 eV a molecule (47% to 57% of the mean size). Their spread doesn't show this error, and how it's shared among the steps is unknown.", "A random 162 steps were searched again on PET-MAD alone, about three times as hard and from another seed. In rev-vdW-DF2 its top was over 0.1 eV lower (about 14% of a typical barrier) in 24, and that much higher in 11. Only 10 of the lower ones were converged saddles that lead to the products, and those were at most 0.5 eV lower.", "As a test of the program alone, VASP made r²SCAN+rVV10 single points on the same structures for 1099 steps of smaller fragments without spin. Its barriers differed from our DFT code's by a mean 0.004 eV (0.6% of their mean size), and by at most 0.03."], "outcome": "On the lowest proposed path DFT found no saddle, and its products relaxed straight back to the reactants. The path may rise further, so the barrier is a lower bound for it. The top is no stationary point: DFT relaxed it with its reacting coordinates held where PET-MAD's path was highest, and with springs on any other bond within the adsorbate that was about to part.", "top_above_the_reactants_eV": {"r²SCAN+rVV10": 2.39, "optB88-vdW": 2.27, "RPBE": 2.13}, "reaction_energy_eV": {"rev-vdW-DF2": 1.24, "r²SCAN+rVV10": 1.35, "optB88-vdW": 1.28, "RPBE": 1.3, "range": "0.11 eV, 9% of their mean size (0.11 eV without RPBE)", "signs": "agree"}, "rates": {"about": "By transition-state theory, at kT/h over the highest in free energy of the top and the two sides, with no tunnelling, diffusion or count of equivalent paths. Where two fragments meet, a constant is per site, and is to be multiplied by both coverages. The adsorbate's atoms vibrate harmonically on a rigid slab, with imaginary modes and those under 50 cm⁻¹ raised to that, which understates the entropy of what is loosely bound.", "°C": [200, 300, 400], "forward": {"rev-vdW-DF2_zero_point_change_to_the_top_eV": -0.05, "rev-vdW-DF2_prefactor_over_the_top_at_300_°C_per_s": "4.1e+12", "log10_rate_constant_per_s": {"rev-vdW-DF2": [-11.2, -7.0, -4.1], "r²SCAN+rVV10": [-12.4, -8.0, -4.9], "optB88-vdW": [-11.1, -6.9, -4.0], "RPBE": [-9.6, -5.7, -2.9], "range": [2.8, 2.3, 2.0], "range_without_RPBE": [1.3, 1.1, 0.9]}}, "backward": {"rev-vdW-DF2_zero_point_change_to_the_top_eV": 0.02, "rev-vdW-DF2_prefactor_over_the_top_at_300_°C_per_s": "1.4e+12", "log10_rate_constant_per_s": {"rev-vdW-DF2": [0.9, 2.9, 4.2], "r²SCAN+rVV10": [0.9, 2.9, 4.2], "optB88-vdW": [1.4, 3.3, 4.6], "RPBE": [3.2, 4.8, 5.8], "range": [2.3, 1.9, 1.6], "range_without_RPBE": [0.5, 0.4, 0.4]}}}, "in_rev-vdW-DF2": {"apart": {"Ta(NH2)I4*": "Ta to 1 N and 3 Ta; I to 2 Ta (×2); I to 1 Ta; N to 1 Ta", "H*": "H to 2 Ta", "Ta(NH2)I3*": "Ta to 2 N and 4 Ta; I to 2 Ta; I to 1 Ta (×2); N to 1 Ta", "HI*": "I to 2 Ta"}, "along_the_path": {"before": {"eV_against_the_top_on_the_structures_mesh": -2.01, "parting_Ta1–I2_Å": 3.02, "forming_I2–H9_Å": 2.78, "bonded": "Ta to 1 N and 3 Ta; I to 2 Ta (×2); I to 1 Ta; N to 1 Ta; H to 2 Ta"}, "top": {"eV_against_the_top_on_the_structures_mesh": 0.0, "parting_Ta1–I2_Å": 4.79, "forming_I2–H9_Å": 1.71, "bonded": "Ta to 1 N and 3 Ta; I to 1 Ta (×3); N to 1 Ta; H to 2 Ta"}}, "at_the_top": {"bonds_to_the_slab_Å": {"Ta1–N(s)": [2.01], "Ta1–Ta(s)": [2.75, 3.31, 3.44], "I2–Ta(s)": [2.94], "I3–Ta(s)": [2.82], "I5–Ta(s)": [2.84], "N6–Ta(s)": [2.32], "H9–Ta(s)": [2.02, 2.24]}, "own_bonds_Å": {"Ta1–I3": 2.95, "Ta1–I4": 2.77, "Ta1–I5": 2.84, "Ta1–N6": 2.27, "N6–H7": 1.03, "N6–H8": 1.03, "I2–H9": 1.71}, "bader_charge_e": -0.78, "bader_charges_e": {"Ta1": 1.59, "I2": -0.19, "I3": -0.46, "I4": -0.46, "I5": -0.46, "N6": -1.22, "H7": 0.35, "H8": 0.34, "H9": -0.28}, "work_function_eV": {"clean": 4.28, "with_it": 4.73}, "d_band_centre_of_the_bonded_atoms_when_clean_eV": 0.91, "largest_move_of_a_slab_atom_Å": 0.23, "wavenumbers_cm-1": "128i 34i 25 36 40 51 65 83 90 102 106 118 135 156 182 226 251 348 392 486 849 865 906 1477 1492 3286 3360", "structure_Å": "Ta1 0.00 0.00 1.42; I2 4.60 -1.07 2.21; I3 -1.80 -2.20 2.23; I4 1.07 -0.37 3.95; I5 -2.01 1.90 2.09; N6 1.62 1.59 1.37; H7 1.33 2.34 2.02; H8 2.44 1.17 1.82; H9 5.16 -1.45 0.64; Ta(s) 0.20 0.09 -1.32; Ta(s) -1.11 -2.47 -0.49; Ta(s) -1.08 2.65 -0.49; N(s) 0.64 -1.45 0.19; Ta(s) 4.37 0.00 -0.52; Ta(s) 2.08 2.56 -0.69; Ta(s) 5.58 -2.56 -1.26"}}, "run_times": ["a search for a fragment's poses with the learned potential PET-MAD (104 atoms): 830 s on 16 vCPUs (Intel Xeon).", "a search for a step's saddles with the learned potential PET-MAD, 2 runs (105 atoms): 1,408 to 2,100 s each on 16 vCPUs (AMD EPYC, Intel Xeon).", "rev-vdW-DF2 search for a saddle and its ends in our DFT code, with the learned potential PET-MAD choosing the steps, 2 runs (105 atoms): 932 to 1,218 s each on 16 vCPUs (AMD EPYC).", "rev-vdW-DF2 relaxation of a slab in our DFT code (96 atoms): 72 s on 16 vCPUs (AMD EPYC).", "rev-vdW-DF2 single point on a slab in our DFT code, with a search for lower electronic states, 3 runs (96 to 105 atoms): 88 to 1,069 s each on 16 vCPUs (AMD EPYC, Intel Xeon).", "r²SCAN+rVV10 single point on a slab in our DFT code, with a search for lower electronic states, 2 runs (96 to 105 atoms): 280 to 437 s each on 16 vCPUs (AMD EPYC, Intel Xeon).", "optB88-vdW single point on a slab in our DFT code, with a search for lower electronic states, 2 runs (96 to 105 atoms): 127 to 263 s each on 16 vCPUs (Intel Xeon).", "RPBE single point on a slab in our DFT code, with a search for lower electronic states, 2 runs (96 to 105 atoms): 103 to 127 s each on 16 vCPUs (Intel Xeon).", "rev-vdW-DF2 force constants of an adsorbate by finite differences in our DFT code, 2 runs (105 atoms): 975 to 1,594 s each on 16 vCPUs (Intel Xeon)."]}